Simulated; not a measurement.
{"formula": "Sr4SeS3", "space_group": "C2/m", "property": "relaxed structure and formation energy", "method": {"name": "r²SCAN+rVV10", "program": "dft", "known_error": "On compounds with a large volume per atom in our tests, it missed measured formation enthalpies by 0.06 eV per atom and volumes by 1.7% on average. Its competing phases and elements may have used any of our builds. Put on one zero, their energies agreed within 0.13 meV per atom in nine of ten, but about one magnetic run in fifty ended in another state."}, "notes": ["A learned potential took the relaxation's first steps, and DFT finished it. No distortion of lower symmetry was looked for, except any that an order of spins or orbitals brings, so the crystal may be unstable against one.", "The hull is built from a list of measured and predicted phases of these elements, in the same method. Most of those were relaxed by a learned potential and then loosely by DFT, which in a few left the potential's cell as it was.", "A label such as Sr1 counts that element's sites, in the structure's order.", "The formation energy is relative to fcc Sr (ferromagnetic in r²SCAN+rVV10, unlike the real metal; the moments lower that metal by about 8 meV per Sr atom), trigonal Se and orthorhombic S₈.", "Our list of phases has no other structure of this formula, so none was compared.", "The relaxed crystal is itself among the listed phases, one from the Materials Project.", "The gap in r²SCAN+rVV10 is typically 20 to 30% too narrow, by our tests."], "values": {"formation_energy_eV_per_atom": -2.458, "energy_above_hull_meV_per_atom": 5, "cohesive_energy_eV_per_atom": 4.92, "band_gap_eV": 2.72, "gap_is_direct": false, "least_direct_gap_eV": 3.1, "density_g_per_cm3": 3.9, "volume_Å3_per_atom": 27.99, "magnetic_order": "none", "dimensions_of_bonding": 3, "is_polar": false, "nearest_neighbours_Å": {"Sr–S": 3.0, "Sr–Se": 3.07}, "neighbours": {"Sr1": "5 S (1 at 3.00, 2 at 3.02 and 2 at 3.03 Å) and 1 Se at 3.07 Å [SrS₅Se octahedron]", "Sr2": "4 S (2 at 3.01 and 2 at 3.04 Å) and 2 Se at 3.08 Å [SrS₄Se₂ octahedron]", "Se": "6 Sr (2 at 3.07 and 4 at 3.08 Å)", "S1": "6 Sr (4 at 3.02 and 2 at 3.04 Å)", "S2": "6 Sr at 3.00 to 3.04 Å"}, "lowest_mixture_of_other_formulas": [{"formula": "SrS", "space_group": "Fm-3m", "share_of_atoms": 0.75, "formation_energy_eV_per_atom": -2.489, "structure_is_from": "the Materials Project"}, {"formula": "SrSe", "space_group": "Fm-3m", "share_of_atoms": 0.25, "formation_energy_eV_per_atom": -2.388, "structure_is_from": "the Materials Project"}], "energy_above_that_mixture_meV_per_atom": 5}, "structure": {"cell": {"a": 14.241, "b": 4.293, "c": 7.44, "beta": 100.04}, "sites": [["Sr", "4i", 0.1255, 0, 0.3804], ["Sr", "4i", 0.3714, 0, 0.129], ["Se", "2a", 0, 0, 0], ["S", "2d", 0, 0.5, 0.5], ["S", "4i", 0.2514, 0, 0.7491]], "relaxed_in": "r²SCAN+rVV10", "before_relaxation": {"source": "a calculated one from the Materials Project", "space_group": "C2/m", "cell": {"a": 14.318, "b": 4.317, "c": 7.482, "beta": 100.04}, "sites": [["Sr", "4i", 0.1257, 0, 0.3804], ["Sr", "4i", 0.3716, 0, 0.1291], ["Se", "2a", 0, 0, 0], ["S", "2d", 0, 0.5, 0.5], ["S", "4i", 0.251, 0, 0.7492]]}}, "notes_on_the_results": {"notes": ["Through its 1 Se and 5 S, Sr1 shares edges with 12 Sr, and corners with 6 Sr (Sr–S/Se–Sr 178 to 180°). Through its 2 Se and 4 S, Sr2 shares edges with 12 Sr, and corners with 6 Sr (Sr–S/Se–Sr 178 to 180°).", "No moments survive from a start with parallel spins.", "The band gap is indirect, from Γ to the zone-boundary point k = (0.5, 0.5, −0.5). The least direct gap lies at the zone-boundary point k = (1, 0, 0). Here k is in the reciprocal axes of the conventional cell."]}, "run_times": {"relaxation_and_ground_state": ["The learned potential PET-MAD, first guess at the structure, which DFT may not use (8 atoms): 16 s on 4 vCPUs (AMD EPYC).", "r²SCAN+rVV10 single point, 2 runs (8 atoms): 12 s (200 k-points) and 13 s (48 k-points, spin-polarised) on 4 vCPUs (AMD EPYC).", "r²SCAN+rVV10 relaxation (8 atoms, 48 k-points, 5 steps): 11 s on 4 vCPUs (AMD EPYC).", "r²SCAN+rVV10 single point with band energies (8 atoms, 48 k-points, bands at 97 k-points): 8 s on 16 vCPUs (AMD EPYC).", "r²SCAN+rVV10 single point with band energies, 2 runs (8 atoms, 48 k-points): 11 s (bands at 32 k-points) and 11 s (bands at 15 k-points) on 4 vCPUs (AMD EPYC).", "Together these used 7.1 vCPU-minutes."]}}